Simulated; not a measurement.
{"formula": "La2AuP2O", "space_group": "C2/m", "property": "Seebeck coefficient against doping and temperature", "of": {"carriers": "holes"}, "method": {"name": "Boltzmann equation at a constant relaxation time, on HSE06's bands with spin–orbit coupling, as our own script fitted them to its levels and r²SCAN's", "program": "The DFT code and BoltzTraP2 26.3.1", "known_error": "In our tests on five undoped semimetals at 300 K, it had the wrong sign in two, and missed the measured coefficients by 8 to 79 μV/K, while it gave another, Fe₂VAl, a false gap of about 1 eV. In later tests with the DFT code on ScAs and WSi₂, whose bands overlap by over 1 eV, it had the right signs, and missed their small coefficients by up to 7 μV/K. In our tests on 16 doped crystals with gaps under 1 eV in r²SCAN, it missed 66 measured coefficients by 20 μV/K in the median, and nine in ten by under 70."}, "notes": ["Each mass is that of one parabolic band with as many holes and the same conductivity or Seebeck coefficient. Those are of the holes alone, and count the undoped crystal's own among them.", "The values without an axis are for grains of all orientations side by side. In so low a symmetry the axes are the conductivity's principal ones, which are found anew at each doping and temperature.", "While one sign of carrier conducts, the coefficient depends on how the relaxation time changes with energy, and not on its length. The second set of values has scattering in proportion to the density of states, which in doped crystals missed measurements by more, nearly always falling short, and sometimes had the wrong sign.", "The highest power factor is sought among the dopings of 10¹⁷ to 10²¹ per cm³ that give the coefficient the carriers' own sign, and leave the Fermi level within 0.5 eV of the gap.", "Doping only moves the Fermi level in the static crystal's bands, which is crude at 10²¹ per cm³. Phonon drag and polarons are left out, and whether the crystal can be so doped or so heated isn't calculated."], "caution": "Some of these results are doubtful; see the notes after them.", "values": {"net_doping_per_cm3": [1e+18, 1e+19, 1e+20, 1e+21], "seebeck_coefficient_microvolt_per_K": {"300 K": [239, 243, 85, null], "600 K": [-29, 104, 141, null], "900 K": [-21, 14, 144, null]}, "seebeck_coefficient_with_scattering_by_density_of_states_microvolt_per_K": {"300 K": [242, 207, 54, null], "600 K": [69, 146, 108, null], "900 K": [83, 101, 126, null]}, "seebeck_coefficient_by_axis_microvolt_per_K": {"best conducting": {"300 K": [375, 248, 89, null], "600 K": [-168, 226, 148, null], "900 K": [126, 148, 170, null]}, "second": {"300 K": [76, 234, 79, null], "600 K": [162, -26, 131, null], "900 K": [-132, -100, 106, null]}, "third": {"300 K": [24, 237, 68, null], "600 K": [-225, -130, 97, null], "900 K": [-240, -225, -15, null]}}, "conductivity_over_relaxation_time_1e18_per_ohm_m_s": {"300 K": [0.1, 0.71, 7.0, null], "600 K": [1.2, 1.4, 6.8, null], "900 K": [3.7, 3.7, 7.1, null]}, "conductivity_over_relaxation_time_by_axis_1e18_per_ohm_m_s": {"best conducting": {"300 K": [0.17, 1.4, 14, null], "600 K": [1.7, 2.2, 14, null], "900 K": [5.2, 5.7, 14, null]}, "second": {"300 K": [0.12, 0.66, 6.1, null], "600 K": [1.6, 1.6, 5.8, null], "900 K": [4.8, 4.6, 6.2, null]}, "third": {"300 K": [0.019, 0.093, 0.88, null], "600 K": [0.34, 0.29, 0.75, null], "900 K": [1.1, 1.0, 0.84, null]}}, "undoped_seebeck_coefficient_microvolt_per_K": {"300 K": -100, "600 K": -46, "900 K": -25}, "undoped_seebeck_coefficient_with_scattering_by_density_of_states_microvolt_per_K": {"300 K": -34, "600 K": 57, "900 K": 81}, "undoped_seebeck_coefficient_by_axis_microvolt_per_K": {"best conducting": {"300 K": -297, "600 K": -181, "900 K": 123}, "second": {"300 K": 235, "600 K": 150, "900 K": -135}, "third": {"300 K": -225, "600 K": -234, "900 K": -242}}, "undoped_conductivity_over_relaxation_time_1e18_per_ohm_m_s": {"300 K": 0.081, "600 K": 1.2, "900 K": 3.7}, "undoped_conductivity_over_relaxation_time_by_axis_1e18_per_ohm_m_s": {"best conducting": {"300 K": 0.14, "600 K": 1.8, "900 K": 5.2}, "second": {"300 K": 0.086, "600 K": 1.5, "900 K": 4.8}, "third": {"300 K": 0.02, "600 K": 0.35, "900 K": 1.1}}, "undoped_carriers_of_each_sign_per_cm3": {"300 K": 4.7e+17, "600 K": 8.2e+18, "900 K": 2.9e+19}, "fermi_level_below_the_valence_band_top_eV": {"300 K": [-0.06, 0.0, 0.11, null], "600 K": [-0.07, -0.04, 0.09, null], "900 K": [-0.06, -0.05, 0.07, null]}, "conductivity_mass_in_electron_masses": {"300 K": [0.4, 0.4, 0.4, null], "600 K": [0.41, 0.41, 0.42, null], "900 K": [0.43, 0.43, 0.44, null]}, "seebeck_mass_in_electron_masses": {"300 K": [0.66, 0.66, 0.64, null], "600 K": [0.64, 0.64, 0.62, null], "900 K": [0.6, 0.6, 0.59, null]}, "highest_power_factor_over_relaxation_time_1e10_W_per_m_K2_s": {"300 K": 5.6, "600 K": 14, "900 K": 19}, "doping_at_that_power_factor_per_cm3": {"300 K": 4e+19, "600 K": 1e+20, "900 K": 2e+20}, "seebeck_coefficient_at_that_power_factor_microvolt_per_K": {"300 K": 135, "600 K": 134, "900 K": 122}, "gap_of_these_bands_eV": 0.18}, "structure": {"cell": {"a": 15.456, "b": 4.281, "c": 10.099, "beta": 130.46}, "sites": [["La", "4i", 0.1323, 0, 0.4522], ["La", "4i", 0.174, 0, 0.1147], ["Au", "4i", 0.413, 0, 0.2023], ["P", "4i", 0.1456, 0, 0.7674], ["P", "4i", 0.4537, 0, 0.8585], ["O", "4i", 0.2767, 0, 0.4243]], "relaxed_in": "r²SCAN", "starting_structure": "a calculated one from the Materials Project"}, "ground_state": {"method": "r²SCAN", "program": "dft", "energy_above_hull_meV_per_atom": 0, "magnetic_order": "none"}, "notes_on_the_results": {"notes": ["The bands are r²SCAN's, corrected by a fit to HSE06's own levels at 41 k-points. Near the edges the fit misses a point that is left out of it by about 4 meV, on average.", "The bands have a gap of 0.18 eV, against a gap of 0.02 eV in r²SCAN with spin–orbit coupling. HSE06 was made self-consistent on a thin k-mesh, which can widen a narrow gap by about 0.05 eV. HSE06 places f bands only roughly, so these results would be unreliable if the narrow f bands of La lay near a band edge, which this calculation doesn't tell.", "Within 0.3 eV of their top, the valence bands have maxima at Γ (one valley).", "The sums count the calculated bands' states within 1.2 eV of the band edges, with BoltzTraP2's limit on the Fermi function's argument (fd._FD_XMAX) set to 60. For the second set, our script finds the mean squared velocity at each energy in bins of 0.005 meV, on up to eight randomly shifted k-meshes.", "BoltzTraP2 interpolated the bands from 736 k-points that symmetry leaves distinct, and misses further points near the edges by about 1 meV. As a check, the sums were repeated with those further points in the interpolation, and on a coarser mesh of the interpolated bands, each time with other random shifts. That changes the given tables of Seebeck coefficients and conductivities by 1% or less, with a coefficient's size taken as at least 86 μV/K and at most 500.", "If the real crystal has a gap, even HSE06 may leave it too narrow or closed, since the structure was relaxed without one, which can move the bonds that set it.", "The undoped crystal's own electrons and holes change the coefficient by 10 μV/K or more up to 10¹⁸ per cm³ at 300 K, up to 10¹⁹ at 600 K and up to 10²⁰ at 900 K, and the second set's often at heavier doping and lower temperature too. Those values, of which some even have their sign reversed, hang on the gap, and on giving electrons and holes the same relaxation time.", "The undoped values hang on the gap, and the coefficient above all on the assumption that electrons and holes have the same relaxation time. At 600 and 900 K the two sets disagree even in its sign, so the bands alone don't settle it.", "A null Seebeck coefficient at one doping is where the Fermi level would lie over 0.5 eV beyond the gap, which wasn't calculated.", "The remaining notes are on the crystal's structure and ground state.", "The ground state's bands, in r²SCAN, touch or overlap only slightly, and that functional can close a real gap."]}, "run_times": {"this_property": ["r²SCAN+SOC single point with band energies, 12 runs (12 atoms, 192 k-points): from 31 s (bands at 6 k-points) to 73 s (bands at 95 k-points) on 16 vCPUs (AMD EPYC), summing to 11 min.", "Gaussian-process model of a hybrid's correction to the bands, 3 runs: 2 s each on 4 vCPUs, summing to 6 s.", "HSE06+SOC single point with band energies, 2 runs (12 atoms, 24 k-points, light settings): 1.8 min (bands at 12 k-points) and 2.6 min (bands at 18 k-points) on 16 vCPUs (AMD EPYC).", "BoltzTraP2, band interpolation and Boltzmann transport, 3 runs (12 atoms, 5 bands): from 38 s (736 irreducible k-points) to 44 s (768 irreducible k-points) on 4 vCPUs (Intel Xeon), summing to 2.1 min.", "BoltzTraP2, band interpolation and search for valleys (12 atoms, 5 bands, 736 irreducible k-points): 19 s on 4 vCPUs (Intel Xeon).", "Together these used 4.2 vCPU-hours."]}}